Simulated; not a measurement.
{"formula": "Sr3Ru4O12", "space_group": "I4/mmm", "property": "orbital make-up of the electronic states", "method": {"name": "r²SCAN, with Löwdin's projections of the states", "program": "our DFT code", "known_error": "In our tests on 61 crystals, our DFT code and VASP agreed within 0.05 eV on a centre and 1 point on a share nine times in ten, but another choice of orbitals often changes a share by 10 to 60% of itself, and typically moves a centre by 0.1 eV, or by 0.3 for an early metal's d and 0.7 for a metal's p."}, "notes": ["Our DFT code projects the states on free atoms' orbitals, made orthogonal by Löwdin's method, and our own script averages over energy, so counts and shares are approximate.", "A shell's centre is the mean energy of the middle 80% of its filled states, over all its element's atoms, and its marks are the means around their 10% and 90% points. Its count includes its share of the bonds, so a formally empty shell has one too.", "What a shell has below the lowest energy that is counted, as in the 2s bands of N, O and F, is left out, so its count can be short.", "Energies are from the Fermi level, and states are counted down to −12 eV. A shell may have gaps between its marks, so its centre is a mean and needn't be a level. Weight in a distant band can pull a mark far out, and the centre too.", "Densities of states are of both spins, and are converged to about 5%, except beside narrow peaks and in dips. Those at the Fermi level are averaged over about 0.1 eV, so beside a steep edge they take in its tail.", "The rest of the states lies in shells that aren't named, such as most elements' outer s, or in no orbital, as between the atoms. Most metals' empty p shells aren't projected on, so their neighbours' counts and shares take in part of that weight.", "The empty d shell of Sr is projected on for the shares, and not for the counts.", "The d shell of Sr is wide enough to take in part of the neighbours' states, so its weight at the Fermi level can be too high.", "The remaining notes are on the crystal's structure and ground state.", "Without a U, r²SCAN can turn an insulating oxide or halide with moments into a metal.", "r²SCAN can give a metal moments that are too large, or that the real one lacks, and can choose the wrong order."], "caution": "The crystal's structure or ground state is in some doubt; see the notes after the results.", "values": {"filled_shells": {"Ru 4d": {"electrons_per_atom": 5.8, "centre_eV": -4.27, "lower_mark_eV": -7.2, "upper_mark_eV": -0.6}, "O 2p": {"electrons_per_atom": 5.0, "centre_eV": -3.85, "lower_mark_eV": -6.7, "upper_mark_eV": -1.4}}, "states_at_the_fermi_level_per_eV_per_atom": 0.15, "mean_states_per_eV_per_atom_in_ranges_from_the_fermi_level": {"−1.5 to 0 eV": 0.44, "−0.3 to 0 eV": 0.22, "0 to 0.3 eV": 0.14, "0 to 1.5 eV": 0.36}, "shares_at_the_fermi_level_percent": {"Ru 4d": 63, "O 2p": 34, "Sr 4d": 1, "the rest": 2}, "states_at_the_fermi_level_per_eV_per_atom_of_its_element": {"Sr 4d": 0.012, "Ru 4d": 0.44, "O 2p": 0.08}}, "structure": {"cell": {"a": 7.796, "c": 7.73}, "sites": [["Sr", "2a", 0, 0, 0], ["Sr", "4c", 0, 0.5, 0], ["Ru", "8f", 0.25, 0.25, 0.25], ["O", "8h", 0.2788, 0.2788, 0], ["O", "16n", 0, 0.2568, 0.2126]], "relaxed_in": "r²SCAN", "starting_structure": "a calculated one from the Alexandria database"}, "ground_state": {"method": "r²SCAN", "program": "our DFT code", "energy_above_hull_meV_per_atom": 57, "magnetic_order": "ferromagnetic", "kind_of_order_is_decided_in_this_method": false}, "notes_on_the_results": {"notes": ["Within 1.5 eV of the Fermi level the density of states, per eV and atom and averaged over about 0.1 eV, is highest (0.71) at −0.60 eV. It stays above half of that from −1.08 to −0.28 eV. Within 1.5 eV of the Fermi level it is lowest (0.13) at +0.15 eV.", "The remaining notes are on the crystal's structure and ground state.", "The crystal's relaxation began in space group Im-3 with 19 atoms in the primitive cell, and didn't keep that symmetry.", "The ground state leaves out spin–orbit coupling, which is strong on Ru, and can change or remove the moments, and with them the order and any gap."]}, "run_times": {"this_property": ["Our DFT code, r²SCAN single point with density of states, 2 runs (76 atoms, 75 k-points, 405-point k-mesh for the density of states, spin-polarised): 16 to 17 min each on 16 vCPUs (AMD EPYC).", "Of these, the runs added for the analysis of the shells (methods run: r²SCAN) used 4.2 vCPU-hours.", "Of these, the runs added for the analysis of the Fermi level (methods run: r²SCAN) used 4.4 vCPU-hours.", "A calculation may also rest on runs that weren't added for it."]}}